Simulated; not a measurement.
{"formula": "Fe2NiPt6", "space_group": "Fmmm", "property": "plasma frequency and Fermi velocity", "method": {"name": "r²SCAN", "program": "The DFT code and BoltzTraP2 26.3.1", "known_error": "In our tests on 28 metals, its plasma frequencies missed the measured ones by 13% in the median and were mostly too high, most of all in the magnets Fe and FeSn, at 1.7 and 2.6 times the measured."}, "notes": ["BoltzTraP2 interpolated the bands from 259 irreducible k-points. The sums over the Fermi surface are at 300 K, without spin–orbit coupling. The plasma frequency is Drude's, unscreened. All electrons are taken to have one mean free path λ, which isn't calculated. Correlations that make electrons heavier are left out.", "These are the figures of the magnetic order that is given, and can change much with that order.", "The remaining notes are on the crystal's structure and ground state.", "r²SCAN puts the magnetic metals Cr, Fe and Co too low in energy beside many of their compounds, so one that has been made can seem unstable, most of all where that element is among its competing phases.", "r²SCAN can give a metal moments that are too large, or that the real one lacks, and can choose the wrong order."], "values": {"plasma_frequency_eV": 6.17, "rms_fermi_velocity_1e5_m_per_s": 7.01, "resistivity_times_mean_free_path_1e-16_ohm_m2": 10.5, "lowest_plasma_frequency_eV": 5.58, "highest_plasma_frequency_eV": 6.51, "resistivity_times_mean_free_path_along_best_axis_1e-16_ohm_m2": 9.18, "resistivity_times_mean_free_path_along_worst_axis_1e-16_ohm_m2": 13.6, "spin_polarisation_of_current_percent": 55}, "structure": {"cell": {"a": 3.894, "b": 11.232, "c": 11.704}, "sites": [["Fe", "8i", 0, 0, 0.3412], ["Ni", "4a", 0, 0, 0], ["Pt", "8h", 0, 0.3406, 0], ["Pt", "16m", 0, 0.1546, 0.1678]], "relaxed_in": "r²SCAN", "starting_structure": "a calculated one from the Alexandria database"}, "ground_state": {"method": "r²SCAN", "program": "dft", "energy_above_hull_meV_per_atom": 1, "magnetic_order": "ferromagnetic"}, "notes_on_the_results": {"notes": ["The plasma frequency is 6.51 eV along c, 6.37 along a and 5.58 along b, with a root mean square of 6.17.", "The resistivity times λ is 9.18 × 10⁻¹⁶ Ω m² along c, 9.60 along a and 13.6 along b, with a harmonic mean of 10.5.", "The mean plasma frequency is 5.43 eV for the majority spin and 2.93 eV for the minority spin, which add in squares. In these sums the two spins have 0.16 and 0.26 states per eV and atom, with root-mean-square velocities of 10.0 and 4.22 × 10⁵ m/s. With one relaxation time, the current's spin polarisation is 55%, in favour of the majority spin."]}, "run_times": {"this_property": ["r²SCAN single point with band energies, 3 runs (9 atoms, 648 k-points, spin-polarised): from 21 s (bands at 121 k-points) to 43 s (bands at 320 k-points) on 16 vCPUs (AMD EPYC), summing to 1.7 min.", "BoltzTraP2, band interpolation and Boltzmann transport, 2 runs (9 atoms): 26 s (14 bands, 259 irreducible k-points) and 29 s (13 bands, 121 irreducible k-points) on 4 vCPUs (Intel Xeon).", "Together these used 31 vCPU-minutes."]}}